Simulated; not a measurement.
{"material": "amorphous SiO₂/largely crystalline HfO₂ with an oxide layer of 75% Dy and 25% Lu", "family": "dipole layers between amorphous silica and largely crystalline hafnia", "design": {"dopant": "Dy", "codopant": "Lu", "share": 25}, "added_cations_1e14_per_cm2": {"Dy": 5.44, "Lu": 1.81}, "method": "Learned potentials made this structure. NEP89 quenched the two films, and PET-MAD relaxed them, and then, with every mass set to 25 u, melted the middle of the stack at 5000 K, held it at 3200 K for 4.5 ps, cooled it to 1400 K in 9 ps and then to 100 K, and relaxed it. r²SCAN in our DFT code at 500 eV (PAW, Γ point, dipole correction) then relaxed it for up to 12 steps, towards 0.12 eV/Å. Atoms tagged 0 stayed where the potentials put them, and those tagged 2 moved as one body. The undoped stacks' and crystalline oxides' values were calculated beforehand in our DFT code, with the same PAW files. A threshold shift is the vacuum step of a blank, which is the same stack with a layer of HfO₂, less this stack's. The learned potential is poor for open 4f shells, so it melted Y in place of Dy, and only the DFT relaxation tells the two apart. There Dy is trivalent, with its 4f electrons held in the core, so their levels are left out of the gap.", "check_against_measurements": "This method missed its check: for six elements, differences between mean shifts were 0.32 V off, where 0.25 was allowed and predicting no change gives 0.44. That supports a large change's direction, and not its size. The other quantities are unchecked. Measured with Dy alone, in other stacks: about −0.25 V from a 1 nm cap, of which an unknown share reached the interface (Van Elshocht et al., Journal of Vacuum Science and Technology B 27, 209, 2009). No measured shift was compared for Lu.", "limits": "There is no silicon channel, gate metal or fixed charge, and the layer was put at the interface by hand. The potentials have no explicit long-range electrostatics. PET-MAD's energies favour large dipoles more than r²SCAN's do, so it probably exaggerates differences between layers. The slab's free faces can set its gap. The melt's height is fixed by an assumed volume for each oxide, which the added thickness mostly repeats.", "note": "This is one small glass. Its step scatters from glass to glass by 0.6 to 1.2 V, depending on the layer, so only the mean of many is a prediction. A state's shares are as our DFT code divides it among the atoms, and another division would give other shares.", "caution": "Some of these results are doubtful; see the notes after them.", "zero_of_the_shifts": "The blank only adds HfO₂ to HfO₂, which should shift nothing, yet its vacuum step lies 0.26 ± 0.05 V from that of the stack with no layer, for an unknown cause. So the zero of these shifts is unsure by about that much, and those from the blank were mostly more negative than the measured ones.", "threshold_shift_of_all_cells_V": {"mean": -0.38, "standard_error": 0.07, "cells": 128, "mean_from_the_stack_with_no_layer": -0.116}, "r2SCAN": {"vacuum_step_hafnia_less_silica_eV": -1.887, "slab_gap_eV": 4.423, "highest_filled_state_shares": {"O": 0.95, "Si": 0.03, "Hf": 0.0, "Dy": 0.02, "Lu": 0.0}, "lowest_empty_state_shares": {"O": 0.39, "Si": 0.0, "Hf": 0.6, "Dy": 0.0, "Lu": 0.0}, "threshold_shift_V": 0.317, "largest_force_left_eV_per_angstrom": 0.104, "dopants": {"Dy": {"effective_coordination_number": 5.33, "oxygen_bond_angstrom": 2.251, "share_of_its_oxygens_on_Si": 0.63, "share_of_its_oxygens_on_Hf": 0.63}, "Lu": {"effective_coordination_number": 5.51, "oxygen_bond_angstrom": 2.224, "share_of_its_oxygens_on_Si": 0.33, "share_of_its_oxygens_on_Hf": 0.83}}, "Si_O_Si_bridges": 37, "oxygens_on_one_Si": 22, "O_O_bonds": 0}, "structure_from_the_learned_potentials": {"cell_angstrom": [10.5, 10.5, 29.0], "elements": "O Si Si O O Si Si O O Si O O O O O O Si Si O O O O O Si O O O O O Si O O Si Si Si O O O O O Si O Si O O Si O Si O O O O O O Si Si Si O Si O Si O O O O O Si Si Si O O O O O O O Hf O O Hf Hf O Hf O Hf O O Hf O O O Hf O O Hf O Hf O O Hf O O O O Hf O O O Hf Hf O O O Hf O Hf O Hf O O O Hf O Hf O Hf O O O Hf O O Hf O O Hf O Hf O O O Hf O O O O Dy O O O O Dy Dy Lu O O Dy Lu Dy Dy O O O O", "tags": "01110110100100100000110011110000010110001101001101000110001101001101100012212112121121211212222111121122221221122221211121122112121112212211212211111111111111111111", "positions_angstrom": [[3.617, 1.126, 7.303], [4.6, 9.68, 11.917], [1.694, 9.436, 13.233], [7.515, 0.688, 9.855], [2.63, 7.328, 5.477], [0.187, 4.021, 13.858], [4.278, 3.382, 14.297], [6.095, 4.151, 5.714], [9.296, 7.597, 14.512], [1.507, 3.139, 6.099], [9.418, 0.23, 5.93], [1.34, 8.05, 9.584], [2.141, 4.634, 5.86], [0.182, 6.115, 5.922], [6.03, 2.821, 10.102], [10.441, 2.784, 5.767], [6.279, 2.517, 5.904], [1.749, 6.162, 6.253], [7.219, 9.412, 6.782], [8.988, 1.961, 7.853], [1.323, 7.955, 12.679], [3.152, 2.957, 13.255], [2.459, 2.173, 5.203], [8.832, 9.543, 6.883], [0.097, 2.872, 12.678], [4.177, 8.836, 10.576], [9.124, 4.644, 14.175], [3.16, 6.194, 12.239], [9.32, 8.074, 6.487], [2.61, 7.685, 8.572], [4.846, 8.746, 6.244], [6.202, 2.205, 7.503], [6.778, 5.261, 6.704], [8.427, 6.199, 14.586], [9.443, 6.507, 6.858], [6.656, 10.147, 15.147], [7.507, 2.018, 12.156], [1.699, 2.822, 7.694], [9.465, 6.393, 8.49], [7.808, 2.2, 5.452], [4.934, 8.04, 16.719], [5.887, 6.823, 10.964], [3.26, 8.761, 6.02], [0.95, 5.36, 13.369], [5.09, 1.649, 5.187], [9.194, 1.832, 6.229], [2.79, 1.757, 9.832], [1.57, 6.368, 12.217], [9.324, 9.931, 8.382], [0.71, 5.993, 10.856], [3.969, 6.852, 8.886], [2.619, 8.9, 7.498], [6.53, 4.688, 8.204], [5.351, 0.577, 11.467], [6.568, 1.521, 10.895], [3.077, 2.262, 8.33], [6.088, 8.315, 7.15], [6.265, 6.781, 6.659], [10.483, 7.054, 9.775], [9.944, 1.24, 10.351], [3.602, 1.123, 5.672], [3.158, 10.084, 12.654], [8.343, 5.433, 6.36], [1.749, 6.509, 7.86], [9.349, 7.794, 10.616], [7.329, 6.446, 13.415], [5.746, 3.326, 8.581], [8.991, 0.87, 9.097], [5.035, 7.617, 9.871], [5.972, 8.356, 8.782], [3.092, 10.142, 5.17], [4.138, 3.494, 8.43], [1.163, 1.165, 17.802], [0.208, 7.883, 21.807], [0.257, 9.634, 23.762], [3.697, 7.705, 17.764], [1.623, 9.633, 22.287], [3.528, 1.346, 16.667], [4.514, 9.536, 16.313], [6.872, 2.626, 22.305], [0.265, 7.75, 19.577], [5.46, 0.881, 21.817], [9.422, 1.075, 12.326], [6.796, 2.459, 20.159], [9.463, 4.377, 23.397], [0.772, 3.3, 15.202], [8.316, 9.63, 23.827], [0.636, 4.428, 19.51], [1.075, 9.726, 20.072], [7.983, 4.376, 22.018], [6.279, 8.027, 17.722], [6.872, 6.127, 22.305], [3.058, 9.631, 23.821], [8.317, 6.13, 23.827], [1.622, 2.632, 22.284], [6.556, 9.576, 20.13], [7.806, 9.553, 18.373], [1.756, 6.328, 16.078], [3.592, 3.939, 15.739], [6.875, 9.628, 22.3], [9.935, 5.889, 18.789], [4.246, 5.535, 18.808], [5.502, 2.626, 23.777], [5.456, 4.376, 21.819], [1.622, 6.133, 22.286], [2.738, 7.883, 22.003], [8.806, 8.12, 19.238], [7.986, 7.878, 22.013], [9.462, 7.879, 23.397], [7.817, 2.433, 18.347], [6.871, 4.216, 18.29], [5.457, 7.872, 21.818], [8.316, 2.626, 23.83], [9.464, 0.88, 23.396], [5.502, 6.125, 23.778], [1.989, 2.662, 16.648], [0.206, 4.382, 21.805], [5.176, 0.856, 19.798], [8.943, 1.275, 14.358], [6.322, 0.686, 18.086], [0.259, 2.632, 23.762], [5.421, 4.247, 19.703], [3.944, 9.854, 19.422], [4.205, 4.38, 23.399], [5.501, 9.629, 23.768], [3.296, 5.677, 16.953], [4.309, 2.588, 19.428], [2.74, 0.88, 22.001], [8.95, 9.357, 16.665], [4.205, 7.879, 23.399], [0.96, 8.407, 17.851], [1.932, 4.202, 17.908], [0.25, 1.064, 19.612], [2.736, 4.385, 22.003], [0.258, 6.13, 23.763], [8.475, 9.868, 14.782], [0.211, 0.886, 21.805], [4.206, 0.879, 23.397], [7.956, 5.946, 16.086], [7.22, 2.264, 16.385], [7.989, 0.879, 22.01], [5.49, 0.891, 16.172], [3.059, 2.632, 23.814], [3.059, 6.133, 23.818], [5.251, 2.073, 14.569], [0.769, 0.157, 12.637], [7.699, 7.961, 11.811], [1.515, 6.196, 20.182], [5.453, 4.406, 13.842], [1.385, 2.616, 20.216], [4.785, 6.801, 15.68], [7.363, 2.972, 14.315], [5.035, 6.504, 13.218], [5.022, 7.805, 19.693], [8.547, 9.784, 12.714], [1.537, 9.384, 14.852], [7.857, 6.172, 18.24], [0.464, 7.882, 15.88], [2.103, 1.836, 11.794], [2.633, 9.885, 17.691], [8.862, 0.635, 18.996], [9.661, 3.077, 18.877], [6.523, 6.154, 20.141], [5.535, 8.736, 12.81]]}, "structure_after_r2SCAN": {"cell_angstrom": [10.5, 10.5, 29.0], "elements": "O Si Si O O Si Si O O Si O O O O O O Si Si O O O O O Si O O O O O Si O O Si Si Si O O O O O Si O Si O O Si O Si O O O O O O Si Si Si O Si O Si O O O O O Si Si Si O O O O O O O Hf O O Hf Hf O Hf O Hf O O Hf O O O Hf O O Hf O Hf O O Hf O O O O Hf O O O Hf Hf O O O Hf O Hf O Hf O O O Hf O Hf O Hf O O O Hf O O Hf O O Hf O Hf O O O Hf O O O O Dy O O O O Dy Dy Lu O O Dy Lu Dy Dy O O O O", "tags": "01110110100100100000110011110000010110001101001101000110001101001101100012212112121121211212222111121122221221122221211121122112121112212211212211111111111111111111", "positions_angstrom": [[3.617, 1.126, 7.303], [4.569, 9.633, 11.895], [1.641, 9.371, 13.179], [7.666, 0.718, 9.962], [2.63, 7.328, 5.477], [0.133, 3.922, 13.628], [4.114, 3.254, 14.01], [6.095, 4.151, 5.714], [9.103, 7.49, 14.043], [1.507, 3.139, 6.099], [9.418, 0.23, 5.93], [1.348, 8.058, 9.586], [2.141, 4.634, 5.86], [0.182, 6.115, 5.922], [6.015, 2.781, 10.08], [10.441, 2.784, 5.767], [6.279, 2.517, 5.904], [1.749, 6.162, 6.253], [7.219, 9.412, 6.782], [8.988, 1.961, 7.853], [1.299, 7.851, 12.706], [2.957, 2.849, 13.007], [2.459, 2.173, 5.203], [8.832, 9.543, 6.883], [-0.013, 2.798, 12.452], [4.15, 8.814, 10.544], [9.098, 4.556, 13.935], [3.1, 6.137, 11.965], [9.32, 8.074, 6.487], [2.61, 7.685, 8.572], [4.846, 8.746, 6.244], [6.202, 2.205, 7.503], [6.778, 5.261, 6.704], [8.327, 6.048, 14.258], [9.443, 6.507, 6.858], [6.608, 10.031, 15.026], [7.435, 2.054, 12.12], [1.699, 2.822, 7.694], [9.465, 6.393, 8.49], [7.808, 2.2, 5.452], [4.747, 7.93, 16.283], [5.888, 6.788, 10.884], [3.26, 8.761, 6.02], [0.956, 5.237, 13.2], [5.09, 1.649, 5.187], [9.194, 1.832, 6.229], [2.838, 1.654, 9.78], [1.526, 6.302, 12.09], [9.324, 9.931, 8.382], [0.594, 5.984, 10.78], [3.969, 6.852, 8.886], [2.619, 8.9, 7.498], [6.53, 4.688, 8.204], [5.364, 0.499, 11.419], [6.537, 1.488, 10.872], [3.077, 2.262, 8.33], [6.088, 8.315, 7.15], [6.265, 6.781, 6.659], [10.455, 7.095, 9.73], [10.132, 1.226, 10.266], [3.602, 1.123, 5.672], [3.094, 10.02, 12.599], [8.343, 5.433, 6.36], [1.749, 6.509, 7.86], [9.345, 7.902, 10.539], [7.216, 6.109, 13.101], [5.746, 3.326, 8.581], [9.082, 0.878, 9.08], [5.025, 7.617, 9.841], [5.972, 8.356, 8.782], [3.092, 10.142, 5.17], [4.138, 3.494, 8.43], [0.965, 1.017, 17.425], [-0.109, 7.775, 21.397], [-0.06, 9.526, 23.351], [3.488, 7.603, 17.298], [1.306, 9.525, 21.876], [3.34, 1.193, 16.274], [4.338, 9.41, 15.829], [6.555, 2.518, 21.895], [-0.006, 7.645, 19.194], [5.143, 0.773, 21.406], [9.292, 1.03, 12.165], [6.505, 2.366, 19.778], [9.146, 4.269, 22.987], [0.66, 3.165, 14.96], [7.998, 9.522, 23.417], [0.379, 4.327, 19.114], [0.776, 9.607, 19.706], [7.666, 4.268, 21.608], [6.064, 7.918, 17.318], [6.554, 6.019, 21.895], [2.741, 9.523, 23.411], [8.0, 6.022, 23.417], [1.305, 2.524, 21.874], [6.279, 9.469, 19.721], [7.562, 9.439, 17.978], [1.531, 6.171, 15.752], [3.463, 3.808, 15.466], [6.558, 9.52, 21.89], [9.684, 5.795, 18.389], [3.989, 5.491, 18.476], [5.184, 2.518, 23.367], [5.139, 4.268, 21.408], [1.304, 6.025, 21.876], [2.421, 7.775, 21.592], [8.537, 8.031, 18.897], [7.669, 7.77, 21.603], [9.145, 7.771, 22.986], [7.572, 2.34, 18.008], [6.617, 4.134, 17.912], [5.14, 7.764, 21.408], [7.999, 2.518, 23.42], [9.147, 0.772, 22.986], [5.185, 6.016, 23.367], [1.855, 2.533, 16.38], [-0.111, 4.273, 21.395], [4.877, 0.735, 19.375], [8.888, 1.247, 14.197], [6.092, 0.585, 17.726], [-0.058, 2.524, 23.352], [5.158, 4.15, 19.298], [3.68, 9.745, 18.935], [3.888, 4.272, 22.989], [5.184, 9.52, 23.358], [3.089, 5.56, 16.604], [4.062, 2.488, 18.932], [2.423, 0.772, 21.59], [8.865, 9.105, 16.372], [3.888, 7.771, 22.989], [0.767, 8.241, 17.494], [1.74, 4.116, 17.587], [0.009, 0.931, 19.201], [2.419, 4.277, 21.593], [-0.059, 6.022, 23.353], [8.404, 9.868, 14.576], [-0.106, 0.778, 21.395], [3.889, 0.771, 22.987], [7.854, 5.851, 15.758], [7.01, 2.19, 16.068], [7.672, 0.771, 21.6], [5.301, 0.786, 15.819], [2.742, 2.523, 23.403], [2.742, 6.025, 23.408], [5.115, 1.957, 14.224], [0.632, 0.018, 12.598], [7.711, 7.846, 11.774], [1.241, 6.09, 19.79], [5.28, 4.292, 13.583], [1.111, 2.503, 19.813], [4.626, 6.652, 15.294], [7.2, 3.052, 14.105], [4.952, 6.384, 12.971], [4.74, 7.7, 19.27], [8.366, 9.785, 12.541], [1.478, 9.308, 14.813], [7.616, 6.086, 17.9], [0.227, 7.707, 15.549], [1.877, 1.691, 11.597], [2.401, 9.726, 17.112], [8.622, 0.528, 18.574], [9.407, 2.99, 18.483], [6.257, 6.053, 19.757], [5.483, 8.657, 12.773]]}, "notes_on_the_results": {"known_limit": "Where our DFT code holds a lanthanide's 4f shell in the core, it uses pslibrary's PAW files with an added f projector. That projector was set by agreement with VASP, so a repeat in VASP isn't wholly independent. "}, "run_times": ["melt and quench of 2 cells with the learned potential PET-MAD, 64 runs (164 atoms): 1,991 to 6,834 s each on 4 vCPUs (AMD EPYC, Intel Xeon).", "r²SCAN relaxation in our DFT code, 128 runs (164 atoms): 151 to 884 s each on 16 vCPUs (AMD EPYC, Intel Xeon).", "HSE06 single point in our DFT code, 4 runs (164 atoms): 485 to 964 s each on 16 vCPUs (AMD EPYC, Intel Xeon)."]}